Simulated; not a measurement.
{"formula": "Cr3Si", "space_group": "Pm-3n", "property": "the elastic constants, and the bulk, shear and Young's moduli", "method": {"name": "small strains, starting from the crystal as relaxed in revPBE+D3", "program": "our DFT code", "run_in": "revPBE+D3", "as_run": ["Our DFT code strained the relaxed crystal, in revPBE+D3."], "in_general": "The cell is strained slightly along each independent direction, its atoms are relaxed, and the elastic constants are read from the stresses, in the ground state's own method and magnetic order. The moduli are Hill's means for a dense polycrystal at 0 K. They say how a perfect crystal gives at first, and nothing of when it yields or breaks. Our DFT code, VASP or ABINIT gives the forces and stresses, and our own scripts fit the constants to them. Outside our DFT code they also relax the atoms, and they correct VASP's stress for its cutoff."}, "notes": ["Our DFT code strained the relaxed crystal, in revPBE+D3."], "values": {"bulk_modulus_in_GPa": 271, "shear_modulus_in_GPa": 177, "Young's_modulus_in_GPa": 436}, "structure": {"cell": {"a": 4.447}, "sites": [["Cr", "6c", 0.25, 0, 0.5], ["Si", "2a", 0, 0, 0]], "relaxed_in": "revPBE+D3", "starting_structure": "a measured one from the Crystallography Open Database"}, "notes_on_the_results": {"notes": ["Elastic constants in GPa (atoms relaxed under strains of about 2%): C₁₁ = 544, C₁₂ = 135, C₄₄ = 161.", "A polycrystal, by Hill's mean: bulk modulus 271 GPa, shear modulus 177 GPa, Young's modulus 436 GPa, Poisson's ratio 0.23."]}, "run_times": {"this_calculation": ["Our DFT code, revPBE+D3 relaxation in a fixed cell for the elastic constants, 2 runs (8 atoms, 15×15×15 k-mesh): 18 s (3 steps) and 34 s (4 steps) on 16 vCPUs."]}}